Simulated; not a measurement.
{"formula": "HfAuIn", "space_group": "F-43m", "property": "Raman spectrum", "method": {"name": "harmonic modes at Γ, from force constants, Born charges and Raman tensors by perturbation theory in r²SCAN, with Placzek's formula for a powder's areas at 532 nm and 300 K, off resonance", "program": "The DFT code, with our own scripts for the modes, their symmetries and their areas", "known_error": "In our tests on 40 insulators, half of 110 measured Raman lines were met within 1.4%, and nine in ten within 7%; the line of largest area was the one that is measured strongest in 8 of 10 crystals (whose spectra we took from memory), and no efficiency was set against a measured one."}, "notes": ["Strongest means of largest area. Widths aren't calculated, and a narrow line may stand taller.", "Stability away from Γ wasn't calculated.", "The values leave out spin–orbit coupling.", "The remaining notes are on the crystal's structure and ground state.", "In an intermetallic compound, boride, carbide or silicide of a transition metal, the gap in r²SCAN can be too wide as well as too narrow."], "caution": "Some of these results are doubtful; see the notes after them.", "structure": {"cell": {"a": 6.43}, "sites": [["Hf", "4a", 0, 0, 0], ["Au", "4c", 0.25, 0.25, 0.25], ["In", "4b", 0.5, 0.5, 0.5]], "relaxed_in": "r²SCAN", "starting_structure": "a calculated one from the Alexandria database"}, "values": {"lines_allowed_by_symmetry": 2, "strongest_line_cm-1": 138, "strongest_line_percent_of_area": 99, "strongest_line_efficiency_1e-9_per_cm_per_sr": 11000, "total_efficiency_1e-9_per_cm_per_sr": 11000, "lines": [{"frequency_cm-1": 138, "symmetry": "T2", "area_percent_of_strongest": 100, "kinetic_energy_and_motion": "Hf 62%, In 25%"}, {"frequency_cm-1": 161, "symmetry": "T2", "area_percent_of_strongest": 1, "kinetic_energy_and_motion": "In 52%, Au 46%"}], "optical_modes_by_where_symmetry_allows_them": {"Raman and infrared": "2T2"}, "mean_electronic_permittivity": 18.83}, "ground_state": {"method": "r²SCAN", "program": "dft", "energy_above_hull_meV_per_atom": 0, "magnetic_order": "none"}, "notes_on_the_results": {"notes": ["With a least direct gap of only 1.04 eV in r²SCAN, the Raman strengths are rough, and in our test a gap of 1.2 eV gave ZnO the wrong strongest line. They grow fast as a gap narrows, so any error in the gap shows in them, and a laser of 2.33 eV that is near the real gap, or above it, gives other strengths, by resonance.", "Polar modes are given at their transverse frequencies, with only the Raman area that is scattered within about 15 cm⁻¹ of those. Their longitudinal and oblique waves scatter at other frequencies, up to 169 cm⁻¹, and are left out of the lines, the total and the shares."]}, "run_times": {"this_property": ["r²SCAN DFPT Γ-point phonons, permittivity and Born charges with their ground state (3 atoms, 7×7×7 k-mesh, further k-points of its own for the field's response): 25 s on 4 vCPUs (AMD EPYC).", "r²SCAN DFPT Raman tensors and χ⁽²⁾ with their ground state (3 atoms, 5×5×5 k-mesh, 9×9×9 k-mesh for the density and further k-points of its own for the field's response): 57 s on 16 vCPUs (AMD EPYC).", "Together these used 17 vCPU-minutes."]}}